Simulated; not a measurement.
{"formula": "SiSe2", "space_group": "I-42d", "property": "point defect", "of": {"defect": "P on Si's site"}, "method": {"name": "r²SCAN+rVV10 supercell at one k-point, searched from several starting structures in PBEsol, corrected for its size, and set against HSE06's band edges", "program": "VASP 6.6.1, with our DFT code for the band edges and the permittivity, and pydefect 0.10.1 for the correction"}, "notes": ["Charges from +1 to −3 were calculated, in a supercell of 48 atoms whose images lie 11.6 Å apart. There, at one mean-value k-point, away from Γ, VASP relaxed 19 defect structures with PBEsol, and then, with r²SCAN+rVV10, the best at each charge that the defect held. A relaxation stops, often at its first step in the second functional, once it is predicted to gain under 4 meV more in the first or 8 meV in the second, and that gain is counted. One that runs out of steps may have up to 50 meV left. The size correction (after Kumagai and Oba) uses a static permittivity of 7.8 to 8.6 by axis.", "The remaining notes are on the crystal's structure and ground state.", "The gap in r²SCAN+rVV10 is typically 20 to 30% too narrow, by our tests."], "caution": "Some of these results are doubtful; see the notes after them.", "values": {"host_band_gap_eV": 3.27, "stable_charges": [1, 0, -1, -3], "further_charges_may_be_stable": true, "transition_levels": [{"charges": "+1/0", "above_valence_band_eV": 1.71, "below_conduction_band_eV": 1.56}, {"charges": "0/-1", "above_valence_band_eV": 1.85, "below_conduction_band_eV": 1.42}, {"charges": "-1/-3", "above_valence_band_eV": 3.23, "below_conduction_band_eV": 0.05}], "formation_energy_with_fermi_level_at_valence_band_top_eV": {"+1": -0.79, "0": 0.93, "-1": 2.78, "-2": 6.09, "-3": 9.23}, "formation_energy_with_fermi_level_in_mid_gap_eV": 0.85, "growth_for_these_energies": {"favours_the_defect": "most", "chemical_potentials_from_elements_at_0_K_eV": {"P": -0.16, "Si": -1.49}, "in_equilibrium_with": ["solid P₂Se₇ (structure by analogy)", "solid P₂Se₃ (structure by analogy)"]}, "unpaired_electrons": {"+1": 0, "0": 1, "-1": 0, "-3": 0}, "capture_of_a_carrier": {"charge_before": 0, "captures": "hole", "zero_phonon_line_eV": 1.71, "relaxation_energy_eV": 0.74, "mean_phonon_energy_meV": 22, "huang_rhys_factor": 33.4, "classical_barrier_to_nonradiative_capture_eV": 0.32, "emission_peak_if_radiative_eV": 0.97, "emission_width_at_300_K_eV": 0.47}}, "structure": {"cell": {"a": 5.784, "c": 9.17}, "sites": [["Si", "4a", 0, 0, 0], ["Se", "8d", 0.2334, 0.25, 0.125]], "relaxed_in": "r²SCAN+rVV10", "starting_structure": "a calculated one from the Alexandria database"}, "ground_state": {"method": "r²SCAN+rVV10", "program": "our DFT code", "energy_above_hull_meV_per_atom": 0, "magnetic_order": "none"}, "notes_on_the_results": {"notes": ["Aligned by the mean electrostatic potential, HSE06's valence-band top lies 0.31 eV below r²SCAN+rVV10's, and its conduction-band bottom 0.23 eV above r²SCAN+rVV10's, whose gap is 2.74 eV with the supercell's settings. Unless it is said below, a deep level stays put while those edges move, so its depth changes by that edge's shift.", "The level (−1/−3) takes more than one electron at once, but there the charge −2 lies 0.09 eV higher, so near that a negative U isn't shown.", "At a charge of +1, it has 4 Se at 2.24 Å, where Si had 4 Se at 2.29 Å. At a charge of 0, with one unpaired electron and 78% of the atoms' spin on two Se and one P, it has 4 Se at 2.29 to 2.42 Å, where Si had 4 Se at 2.29 Å. At a charge of −1, it has 4 Se at 2.34 to 2.58 Å, where Si had 4 Se at 2.29 Å, and lies 0.5 Å off the site. At a charge of −3, it has 5 Se at 2.41 to 2.79 Å, where Si had 4 Se at 2.29 Å, and lies 0.7 Å off the site, and one Se atom has moved 0.9 Å towards the defect's site.", "At a charge of 0 the defect can capture a hole from the valence-band top, which frees 1.71 eV. The atoms then move, by 5.7 amu^½ Å in mass-weighted distance, and give 0.74 eV to phonons, so the emission peaks at 0.97 eV. Of that relaxation, 0.07 eV is the correction for the cell's size, mostly for the ions' polarisation beyond it. The motion and its forces are only those within the cell. By the forces that set off that motion, the phonons' mean energy is 22 meV, and so the Huang–Rhys factor is 33. That makes the band 0.30 eV wide at half its height in the cold, and 0.47 eV at 300 K. The two states' parabolas cross 0.32 eV up, which is the classical barrier to capture without light. Any error in HSE06's gap passes into these energies. Stiff modes rule the phonons' mean energy, so the Huang–Rhys factor is a lower bound. In our tests in GaN, this method's emission peaks were 0.15 to 0.9 eV too low.", "That near the conduction-band bottom, and at so high a charge, (−1/−3) may not lie in the gap at all, given the error of the correction for the cell's size.", "With the Fermi level less than 0.79 eV above the valence-band top, or less than 0.50 eV below the conduction-band bottom, its energy is below zero, so it would form until it had pushed the Fermi level back.", "The size correction reaches 1.6 eV, so the energy at a charge of −3 is less sure. The level (−1/−3) lies inside r²SCAN's own conduction band, and would leave the gap if it moved with that edge to HSE06's. The charge 0 is stable by only 0.07 eV, which is within this method's error, so it may not be stable at all. Only the nearest neighbours are listed, so longer bonds may be left out. HSE06 often makes so wide a gap too narrow, by a few tenths of an eV or, in the widest, by over 2 eV, so levels may lie further from one edge or both than is given, and one just inside the true gap may be missed. The edges' error also passes into the formation energies of charged states, and of those with a shallow or localised carrier.", "Another form of this crystal is 4 meV per atom lower, so this one may be unstable to a distortion that this supercell can't hold."], "on_the_method": {"known_error": "Twenty donors' levels were 0.15 eV from measured ones on average, but the seven deeper than 0.1 eV were 0.4 off and the worst 1.4; formation energies were 0.5 eV off for Schottky and Frenkel pairs, nearly all in halides, and a like calculation of neutral oxygen vacancies was 0.8 eV off."}}, "run_times": {"this_property": ["Our DFT code, r²SCAN single point, 2 runs (6 atoms): 6 s (75 k-points) and 8 s (245 k-points) on 4 vCPUs (AMD EPYC).", "Our DFT code, r²SCAN single point with band energies, 3 runs (6 atoms, 75 k-points): from 7 s (bands at 17 k-points) to 12 s (bands at 60 k-points) on 4 vCPUs (AMD EPYC), summing to 27 s.", "Our DFT code, HSE06 single point with band energies (6 atoms, 75 k-points, bands at 4 k-points): 46 s on 16 vCPUs (Intel Xeon).", "Our DFT code, r²SCAN single point with band energies (6 atoms, 5×5×5 k-mesh, bands at 4 k-points): 12 s on 4 vCPUs (Intel Xeon).", "Our DFT code, r²SCAN DFPT Γ-point phonons, permittivity and Born charges with their ground state (6 atoms, 5×5×5 k-mesh, further k-points of its own for the field's response): 9 s on 16 vCPUs (AMD EPYC).", "pydefect, finite-size charge corrections, 22 runs: 2 to 3 s each on 4 vCPUs (AMD EPYC), summing to 54 s.", "Its runs, timed or not, include those on the perfect crystal, and any on an element, but not those behind its hull of competing phases."]}}